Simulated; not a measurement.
{"material": "I-42m V₃S(100) on P-3m1 Ti₂O(10-10)", "family": "joints between two conductors", "design": {"substrate": "Ti2O", "film": "V3S", "fit": 1}, "method": "One abrupt interface between two stoichiometric slabs in vacuum, at 0 K, with the film strained to the substrate. Indices are on the axes of each space group's standard setting. Each crystal was relaxed beforehand in r²SCAN+rVV10 in VASP. The learned potential PET-MAD ranked its faces and endings, and with D3 chose the arrangement, and but for magnetic metals and some other magnets set the film's thinning and inner displacements and each slab's far face, which DFT holds as they are. r²SCAN+rVV10 in our DFT code (PAW, 480 eV, dipole correction) relaxed up to 6 Å on each side of the interface, and the same atoms of each slab alone, for up to three pairs of endings. The values are those of the pair with the highest work of separation less the cost of its two cuts, which is the potential's less what the bare slabs gain in DFT.", "check_against_measurements": {"summary": "The works were compared with published values for 30 pairs. The 6 pairs of solid elements, whose values rest on estimated surface energies, were 0.27 J/m² off (root mean square), but the 24 of a metal on a carbide, nitride or boride, mostly measured as liquid drops and then raised by 28% (the median by which the solid metals' calculated surface energies exceed their liquids' measured surface tensions), were 1.3 J/m² too high on average, and their differences hardly beat predicting none (1.15 against 1.26 J/m²). The work functions of 41 faces, nearly all of elements, were 0.31 eV off, and 0.11 eV too low on average. Works between other compounds, and the distance, are unchecked. About a fifth of the library was added after this comparison: most of its magnets, ordered alloys and semimetals, every crystal of over 24 atoms, and those with Pr, Nd or a noble gas.", "properties": {"work of separation": {"bar": "missed, with an error in a change of 1.18 J/m², against a bar of 0.45 and 1.44 for predicting no change", "least_change_taken_as_resolved": "1.45 J/m²"}, "contact potential": {"bar": "missed, with an error in a change of 0.41 eV, against a bar of 0.30 and 0.82 for predicting no change", "least_change_taken_as_resolved": "0.45 eV"}}}, "warnings": ["Nothing tests how far the two crystals would react in time, or whether this interface could be grown. Other faces, endings or oxygen contents can give very different values."], "substrate": {"formula": "Ti2O", "space_group": "P-3m1", "lattice_lengths_A": [2.948, 2.948, 4.814], "face": "(10-10)", "cells_in_the_ending": 1, "outer_planes_before_relaxing": "Ti, Ti at 0.9 Å, O at 1.7 Å, Ti at 2.6 Å", "on_the_relaxed_bare_face": "each element's outermost atom lies at a depth of 0.0 Å for Ti and 1.7 Å for O", "bare_work_function_eV": 3.76}, "film": {"formula": "V3S", "space_group": "I-42m", "lattice_lengths_A": [9.382, 9.382, 4.521], "face": "(100)", "cells_in_the_ending": 1, "outer_planes_before_relaxing": "V₂, V₂S₂ at 0.9 Å, V₂ at 1.7 Å, V at 2.2 Å", "on_the_relaxed_bare_face": "each element's outermost atom lies at a depth of 0.0 Å for V and 0.5 Å for S", "note": "The lattice lengths are the unstrained crystal's, and the bare levels the strained film's.", "bare_work_function_eV": 3.61}, "fit": "2 cells of V₃S(100) on 6 of Ti₂O(10-10), with [001] along [1-210], in 85.1 Å² and 186 atoms; the film is strained by +2.6% and −2.2% in the plane and −0.2% along its normal", "values": {"work_of_separation_J_per_m2": 4.2, "shortest_distance_across_A": 2.36, "contact_potential_eV": -0.15}, "standard_errors": {"work_of_separation_J_per_m2": 0.06, "contact_potential_eV": 0.07}, "definitions": {"work_of_separation_J_per_m2": "The energy to part the interface into two relaxed slabs, with the film still strained.", "shortest_distance_across_A": "The shortest distance between an atom of the substrate and one of the film.", "contact_potential_eV": "The film's work function less the substrate's, on the bare faces that join.", "standard_errors": "Rough allowances for tied endings, a field in a slab, charge in r²SCAN's bands or a semimetal's gap on the k-mesh. They aren't statistical, and leave out the method's own error."}, "search": ["the learned potential PET-MAD, with D3's dispersion, relaxed 48 placings of 6 pairs of endings, and has a work of separation of 4.62 J/m² for this one", "Ti₂O ends, before relaxing and in one cell of its face, in Ti, Ti at 0.9 Å, O at 1.7 Å, Ti at 2.6 Å", "V₃S ends, before relaxing and in one cell of its face, in V₂, V₂S₂ at 0.9 Å, V₂ at 1.7 Å, V at 2.2 Å"], "other_endings": ["in the same DFT with V₃S ending in V₂S, V at 0.7 Å, V₂ at 1.1 Å, V₂S₂ at 2.0 Å, which ranks 0.02 J/m² behind: contact potential −0.01 eV and work of separation 4.31 J/m², with a bare work function of 3.75 eV for V₃S and S–Ti nearest across (its joined cell's furthest atom, of S, moved 1.24 Å; less sure, for a rearranged joined cell)", "in the same DFT with V₃S ending in V, V₂S at 0.6 Å, V₂S at 1.4 Å, V at 2.0 Å, which ranks 0.19 J/m² behind: contact potential +0.37 eV and work of separation 4.01 J/m², with a bare work function of 4.14 eV for V₃S and S–Ti nearest across (its joined cell's furthest atom, of S, moved 1.99 Å; less sure, for a rearranged joined cell, a rearranged bare slab and the start of a reaction or of mixing)", "another pair of endings ties with the first, in this ranking or in the potential's alone, so its values could have come first"], "bonding": "shortest distance across 2.36 Å (S–Ti, the film's atom first); contacts within 1.17 times their covalent radii and 0.7 Å of both atoms' shortest: S–Ti 9.4 per nm² at 2.36–2.76 Å, V–Ti 25.8 per nm² at 2.40–3.36 Å", "structure": {"cell_A": [[8.844, 0.0, 0.0], [0.0, 9.627, 0.0], [0.0, 0.0, 40.32]], "symbols": "O Ti Ti O Ti Ti O Ti Ti O Ti Ti O Ti Ti O Ti Ti O Ti Ti O Ti Ti O Ti Ti O Ti Ti O Ti Ti O Ti Ti O Ti Ti O Ti Ti O Ti Ti O Ti Ti O Ti Ti O Ti Ti O Ti Ti O Ti Ti O Ti Ti O Ti Ti O Ti Ti O Ti Ti O Ti Ti O Ti Ti O Ti Ti O Ti Ti O Ti Ti O Ti Ti V V V S S V V V V V V V S S V V V V V S S V V V V V V V S S V V V V V S S V V V V V V V S S V V V V V S S V V V V V V V S S V V V V V S S V V V V V V V S S V V V V V S S V V V V V V V S S V V", "substrate_atoms": 90, "positions_from_the_learned_potential_A": [[1.48, 9.54, 7.03], [2.95, 3.67, 7.69], [1.48, 1.33, 8.42], [2.95, 0.01, 9.37], [1.47, 3.52, 10.23], [0.0, 1.29, 11.05], [1.47, 0.0, 11.9], [2.95, 3.52, 12.75], [1.49, 1.29, 13.58], [2.96, 0.01, 14.43], [1.46, 3.53, 15.34], [0.07, 1.3, 16.07], [1.53, 9.61, 16.88], [2.85, 3.56, 17.95], [1.42, 1.0, 18.69], [1.48, 4.73, 7.03], [2.95, 8.49, 7.69], [1.48, 6.14, 8.42], [2.95, 4.83, 9.37], [1.47, 8.33, 10.23], [0.0, 6.1, 11.05], [1.47, 4.81, 11.9], [2.95, 8.33, 12.75], [1.47, 6.08, 13.59], [2.94, 4.79, 14.44], [1.49, 8.31, 15.24], [8.81, 6.08, 16.11], [1.41, 4.74, 16.99], [2.99, 8.4, 17.76], [1.44, 6.09, 18.44], [4.42, 9.54, 7.03], [5.9, 3.67, 7.69], [4.43, 1.33, 8.42], [5.9, 0.01, 9.37], [4.42, 3.52, 10.23], [2.95, 1.29, 11.05], [4.42, 0.0, 11.9], [5.9, 3.52, 12.75], [4.42, 1.3, 13.58], [5.9, 0.02, 14.41], [4.42, 3.56, 15.35], [2.96, 1.33, 16.12], [4.42, 0.05, 16.91], [5.92, 3.69, 18.0], [4.54, 1.3, 18.62], [4.42, 4.73, 7.03], [5.9, 8.49, 7.69], [4.43, 6.14, 8.42], [5.9, 4.83, 9.37], [4.42, 8.33, 10.23], [2.95, 6.1, 11.05], [4.42, 4.81, 11.9], [5.9, 8.33, 12.75], [4.43, 6.09, 13.6], [5.91, 4.8, 14.47], [4.43, 8.34, 15.24], [2.97, 6.08, 16.11], [4.4, 4.81, 17.08], [5.91, 8.52, 17.75], [4.27, 6.07, 18.7], [7.37, 9.54, 7.03], [0.0, 3.67, 7.69], [7.38, 1.33, 8.42], [0.0, 0.01, 9.37], [7.37, 3.52, 10.23], [5.9, 1.29, 11.05], [7.37, 0.0, 11.9], [8.84, 3.52, 12.75], [7.38, 1.31, 13.58], [0.01, 0.0, 14.41], [7.38, 3.56, 15.43], [5.88, 1.35, 16.07], [7.37, 0.04, 16.78], [8.79, 3.76, 18.59], [7.44, 1.4, 18.35], [7.37, 4.73, 7.03], [0.0, 8.49, 7.69], [7.38, 6.14, 8.42], [0.0, 4.83, 9.37], [7.37, 8.33, 10.23], [5.9, 6.1, 11.05], [7.37, 4.81, 11.9], [8.84, 8.33, 12.75], [7.36, 6.08, 13.6], [8.84, 4.79, 14.46], [7.36, 8.32, 15.22], [5.87, 6.11, 16.18], [7.39, 4.88, 17.14], [8.84, 8.46, 17.66], [7.41, 6.39, 18.67], [7.22, 8.33, 32.92], [7.33, 5.75, 32.2], [1.31, 1.42, 32.43], [0.57, 8.94, 33.29], [6.79, 3.47, 32.25], [0.84, 6.91, 31.85], [7.83, 0.67, 31.78], [0.14, 3.76, 31.35], [7.6, 7.68, 30.67], [1.13, 9.36, 30.78], [6.7, 2.38, 30.01], [6.54, 5.09, 30.04], [0.07, 1.73, 30.04], [8.77, 5.75, 30.05], [7.68, 9.51, 29.1], [1.11, 7.61, 29.12], [8.83, 3.74, 28.71], [1.06, 0.84, 28.12], [7.75, 6.63, 28.11], [6.62, 3.74, 28.05], [8.83, 8.55, 27.32], [7.68, 1.83, 27.23], [1.14, 5.64, 27.22], [6.62, 8.55, 26.66], [1.04, 2.84, 26.21], [7.78, 4.63, 26.21], [8.83, 7.15, 25.34], [8.83, 0.32, 25.34], [6.62, 6.5, 25.34], [6.62, 0.97, 25.35], [1.03, 4.62, 24.48], [7.79, 2.85, 24.48], [6.65, 8.58, 24.06], [7.73, 5.58, 23.52], [1.08, 1.88, 23.52], [8.83, 8.57, 23.4], [6.66, 3.72, 22.65], [0.99, 6.59, 22.55], [7.81, 0.89, 22.51], [8.84, 3.73, 21.85], [7.74, 7.56, 21.56], [1.08, 9.55, 21.56], [6.55, 2.43, 20.65], [6.61, 5.1, 20.74], [8.78, 1.77, 20.43], [0.04, 5.71, 20.46], [7.64, 9.26, 20.0], [1.17, 7.83, 20.03], [2.79, 8.33, 32.92], [2.91, 5.75, 32.2], [5.73, 1.42, 32.43], [4.99, 8.94, 33.29], [2.37, 3.47, 32.25], [5.26, 6.91, 31.85], [3.41, 0.67, 31.78], [4.56, 3.76, 31.35], [3.17, 7.68, 30.67], [5.56, 9.36, 30.78], [2.28, 2.38, 30.01], [2.12, 5.09, 30.04], [4.5, 1.73, 30.04], [4.35, 5.75, 30.05], [3.25, 9.51, 29.1], [5.53, 7.61, 29.12], [4.41, 3.74, 28.71], [5.48, 0.84, 28.12], [3.33, 6.63, 28.11], [2.2, 3.74, 28.05], [4.4, 8.55, 27.32], [3.26, 1.83, 27.23], [5.56, 5.64, 27.22], [2.19, 8.55, 26.66], [5.46, 2.84, 26.21], [3.36, 4.63, 26.21], [4.41, 7.15, 25.34], [4.41, 0.32, 25.34], [2.19, 6.5, 25.34], [2.2, 0.97, 25.35], [5.47, 4.6, 24.52], [3.34, 2.87, 24.52], [2.17, 8.53, 24.07], [3.25, 5.61, 23.47], [5.57, 1.84, 23.47], [4.41, 8.57, 23.48], [2.17, 3.72, 22.65], [5.56, 6.66, 22.79], [3.26, 0.83, 22.76], [4.41, 3.71, 22.08], [3.2, 7.64, 21.72], [5.62, 9.45, 21.7], [2.22, 2.38, 20.72], [2.26, 5.03, 20.68], [4.44, 1.69, 20.98], [4.39, 5.76, 21.04], [3.36, 9.35, 20.19], [5.44, 7.72, 20.21]], "relaxed_positions_A": [[1.48, 9.54, 7.03], [2.95, 3.67, 7.69], [1.48, 1.33, 8.42], [2.95, 0.01, 9.37], [1.47, 3.52, 10.23], [0.0, 1.29, 11.05], [1.47, 0.0, 11.9], [2.95, 3.52, 12.75], [1.48, 1.31, 13.58], [2.95, 0.01, 14.43], [1.46, 3.53, 15.36], [0.06, 1.32, 16.09], [1.52, 9.61, 16.9], [2.88, 3.54, 17.94], [1.41, 1.02, 18.71], [1.48, 4.73, 7.03], [2.95, 8.49, 7.69], [1.48, 6.14, 8.42], [2.95, 4.83, 9.37], [1.47, 8.33, 10.23], [0.0, 6.1, 11.05], [1.47, 4.81, 11.9], [2.95, 8.33, 12.75], [1.47, 6.1, 13.6], [2.94, 4.81, 14.44], [1.48, 8.32, 15.25], [8.83, 6.09, 16.15], [1.44, 4.76, 17.0], [2.99, 8.4, 17.77], [1.46, 6.1, 18.49], [4.42, 9.54, 7.03], [5.9, 3.67, 7.69], [4.43, 1.33, 8.42], [5.9, 0.01, 9.37], [4.42, 3.52, 10.23], [2.95, 1.29, 11.05], [4.42, 0.0, 11.9], [5.9, 3.52, 12.75], [4.42, 1.32, 13.58], [5.9, 0.02, 14.41], [4.43, 3.56, 15.35], [2.95, 1.31, 16.13], [4.42, 0.04, 16.9], [5.93, 3.7, 18.03], [4.55, 1.27, 18.63], [4.42, 4.73, 7.03], [5.9, 8.49, 7.69], [4.43, 6.14, 8.42], [5.9, 4.83, 9.37], [4.42, 8.33, 10.23], [2.95, 6.1, 11.05], [4.42, 4.81, 11.9], [5.9, 8.33, 12.75], [4.43, 6.11, 13.6], [5.91, 4.82, 14.48], [4.43, 8.34, 15.25], [2.96, 6.09, 16.13], [4.4, 4.82, 17.08], [5.91, 8.53, 17.76], [4.27, 6.1, 18.71], [7.37, 9.54, 7.03], [0.0, 3.67, 7.69], [7.38, 1.33, 8.42], [0.0, 0.01, 9.37], [7.37, 3.52, 10.23], [5.9, 1.29, 11.05], [7.37, 0.0, 11.9], [8.84, 3.52, 12.75], [7.38, 1.33, 13.58], [0.01, 0.01, 14.41], [7.38, 3.55, 15.44], [5.88, 1.34, 16.07], [7.37, 0.05, 16.79], [8.8, 3.78, 18.58], [7.42, 1.39, 18.37], [7.37, 4.73, 7.03], [0.0, 8.49, 7.69], [7.38, 6.14, 8.42], [0.0, 4.83, 9.37], [7.37, 8.33, 10.23], [5.9, 6.1, 11.05], [7.37, 4.81, 11.9], [8.84, 8.33, 12.75], [7.36, 6.1, 13.61], [8.83, 4.8, 14.47], [7.36, 8.32, 15.24], [5.87, 6.11, 16.2], [7.38, 4.88, 17.13], [8.83, 8.48, 17.69], [7.44, 6.4, 18.7], [7.21, 8.32, 33.03], [7.32, 5.74, 32.31], [1.3, 1.41, 32.54], [0.56, 8.93, 33.39], [6.78, 3.46, 32.36], [0.83, 6.9, 31.96], [7.82, 0.66, 31.89], [0.13, 3.75, 31.46], [7.59, 7.67, 30.77], [1.12, 9.35, 30.89], [6.69, 2.37, 30.12], [6.53, 5.08, 30.15], [0.06, 1.72, 30.14], [8.76, 5.74, 30.16], [7.67, 9.5, 29.21], [1.1, 7.6, 29.22], [8.82, 3.73, 28.82], [1.05, 0.83, 28.23], [7.74, 6.62, 28.22], [6.61, 3.73, 28.16], [8.82, 8.54, 27.42], [7.67, 1.82, 27.34], [1.13, 5.63, 27.33], [6.6, 8.54, 26.77], [1.03, 2.83, 26.31], [7.77, 4.62, 26.31], [8.82, 7.14, 25.45], [8.82, 0.31, 25.45], [6.61, 6.49, 25.45], [6.61, 0.96, 25.45], [1.03, 4.6, 24.58], [7.78, 2.84, 24.59], [6.64, 8.55, 24.16], [7.69, 5.57, 23.59], [1.1, 1.87, 23.59], [8.81, 8.57, 23.47], [6.64, 3.69, 22.73], [0.98, 6.59, 22.62], [7.8, 0.9, 22.56], [8.83, 3.73, 21.93], [7.68, 7.55, 21.67], [1.1, 9.54, 21.65], [6.54, 2.46, 20.68], [6.63, 5.06, 20.8], [8.77, 1.77, 20.47], [0.05, 5.71, 20.52], [7.66, 9.24, 20.05], [1.14, 7.85, 20.1], [2.78, 8.32, 33.03], [2.9, 5.74, 32.31], [5.72, 1.41, 32.54], [4.98, 8.93, 33.39], [2.36, 3.46, 32.36], [5.25, 6.9, 31.96], [3.4, 0.66, 31.89], [4.55, 3.75, 31.46], [3.16, 7.67, 30.77], [5.55, 9.35, 30.89], [2.27, 2.37, 30.12], [2.11, 5.08, 30.15], [4.48, 1.72, 30.14], [4.34, 5.74, 30.16], [3.24, 9.5, 29.21], [5.52, 7.6, 29.22], [4.39, 3.73, 28.82], [5.47, 0.83, 28.23], [3.32, 6.62, 28.22], [2.19, 3.73, 28.16], [4.39, 8.54, 27.42], [3.24, 1.82, 27.34], [5.55, 5.63, 27.33], [2.18, 8.54, 26.77], [5.45, 2.83, 26.31], [3.34, 4.62, 26.31], [4.4, 7.14, 25.45], [4.4, 0.31, 25.45], [2.18, 6.49, 25.45], [2.19, 0.96, 25.45], [5.46, 4.57, 24.6], [3.34, 2.87, 24.61], [2.15, 8.55, 24.16], [3.25, 5.61, 23.57], [5.55, 1.83, 23.57], [4.39, 8.55, 23.55], [2.17, 3.73, 22.74], [5.52, 6.64, 22.84], [3.28, 0.82, 22.79], [4.41, 3.71, 22.04], [3.22, 7.63, 21.76], [5.57, 9.44, 21.75], [2.19, 2.4, 20.8], [2.27, 5.01, 20.75], [4.41, 1.68, 20.97], [4.41, 5.77, 21.04], [3.29, 9.32, 20.22], [5.49, 7.77, 20.25]], "largest_force_eV_per_A": 0.032}, "run_times": ["structure search with the learned potential PET-MAD and D3 (186 atoms): 536 s on 16 vCPUs (AMD EPYC).", "r²SCAN+rVV10 relaxation of a slab in our DFT code, 7 runs (90 to 186 atoms): 121 to 1,635 s each on 16 vCPUs (Intel Xeon).", "r²SCAN+rVV10 single point of a slab in our DFT code, 3 runs (186 atoms): 470 to 716 s each on 60 vCPUs (Intel Xeon).", "r²SCAN+rVV10 single point of a slab in our DFT code, 4 runs (90 to 96 atoms): 162 to 323 s each on 16 vCPUs (Intel Xeon)."]}